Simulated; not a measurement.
{"formula": "TmFe2Ge2", "space_group": "I4/mmm", "property": "magnetic ground state among collinear orders", "method": {"name": "r²SCAN", "program": "our DFT code", "known_error": "On metals of V to Ni other than oxides and halides in our tests, it told rightly whether a magnet has a net moment or is an antiferromagnet in 82 of 96, made strong magnets' net moments 14% too large on average, and gave moments to 13 of 22 that have no magnetic order. Its competing phases and elements may have used one too. Put on one zero, their energies agreed within 0.13 meV per atom in nine of ten, but about one magnetic run in fifty ended in another state."}, "notes": ["The moments are spins alone, and a site's is that within a sphere whose radius is about 0.4 of its atom's shortest bond.", "Moments that are too large can reverse the polarisation's sign, as they do in iron.", "Tm is calculated as trivalent, with its 4f electrons held in the core, so their moment and levels are left out. Its PAW file is pslibrary's, regenerated with an added f projector that was set by agreement with VASP.", "In our tests r²SCAN made most magnetic metals' net moments too large, a few by over half. A weak moment can be several times too large, and even a large one may not be real."], "caution": "Some of these results are doubtful; see the notes after them.", "structure": {"cell": {"a": 3.876, "c": 10.846}, "sites": [["Tm", "2a", 0, 0, 0], ["Fe", "4d", 0, 0.5, 0.25], ["Ge", "4e", 0, 0, 0.3871]], "relaxed_in": "r²SCAN", "starting_structure": "a calculated one from the Materials Project"}, "values": {"magnetic_order_without_4f_moments": "ferromagnetic", "kind_of_order_is_decided_in_this_method": true, "net_moment_without_4f_moments_μB_per_formula_unit": 5.26, "magnetisation_without_4f_moments_T": 0.75, "site_moments_without_4f_moments_μB": {"Fe": 2.74, "Ge": -0.05}, "spin_polarisation_at_fermi_level_percent_without_4f_moments": -3, "list_of_orders": [{"order": "parallel spins", "energy_meV_per_magnetic_atom": 0}, {"order": "spins opposed in none of the Fe–Fe pairs at 2.74 Å and half at 5.42 Å", "energy_meV_per_magnetic_atom": 16.2}, {"order": "spins opposed in none of the Fe–Fe pairs at 2.74 Å and all at 5.42 Å", "energy_meV_per_magnetic_atom": 36}, {"order": "spins opposed in 1/4 of the Fe–Fe pairs at 2.74 Å and none at 5.42 Å", "energy_meV_per_magnetic_atom": 123}, {"order": "spins opposed in all of the Fe–Fe pairs at 2.74 Å and none at 5.42 Å", "energy_meV_per_magnetic_atom": 249}]}, "measured": ["Measurements find no magnetic order among its Tm atoms, down to 0.4 K, by heat capacity, on a single crystal (Avila et al., arXiv:cond-mat/0305173, 2003). The calculation holds the 4f electrons of Tm in the core, and so leaves out their moments."], "ground_state": {"method": "r²SCAN", "program": "our DFT code", "energy_above_hull_meV_per_atom": 0}, "notes_on_the_results": {"notes": ["By their coarse meshes of k-points, the list's energies can be several meV off.", "The polarisation is averaged over about 0.1 eV, and is negative since it favours the minority spin.", "This is the lowest state found from 11 collinear starts. The list's distances and energies, per Fe, are from rougher runs with fewer k-points, on the structure relaxed from parallel spins. With the two compared states relaxed and with the full k-points, the best other state of short period lies 36 meV per Fe higher. An order that turns over less often, as with two layers up and two down, lies closer to parallel spins, at +17.2 meV per Fe with the full k-points, but isn't counted as the best other state. The list leaves out further states, from +172 up."]}}